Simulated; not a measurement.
{"material": "amorphous Bi₅₂Al₃₂Zr₁₆ oxide", "family": "optical oxide films and glasses", "design": {"base": "Bi", "second": "Zr", "second_percent": 16, "third": "Al", "third_percent": 32, "fourth": null, "fourth_percent": 0}, "nominal_atomic_percent": {"Al": 12.4, "Bi": 20.16, "O": 61.24, "Zr": 6.2}, "method": "One cell of this glass, which learned potentials quenched from the melt and DFT then relaxed. One cell's values scatter about the glass's. Springs kept the hot anions from pairing. So fast a quench leaves more disorder than a real glass has, and the composition may really crystallise or unmix. VASP then calculated the cells in r²SCAN+rVV10 at one k-point, without spin. A cell counts as relaxed if no force is over 0.15 eV/Å. A learned potential proposes how the ions follow a strain or a field, and directions in which it slides are pinned. That can leave one cell's modulus a fifth too high. The moduli are Voigt's averages, an upper bound. Neighbours are counted within 1.32 times the cation's usual distance to its three nearest anions, and their means are over the cations. The mean bond length averages each kind of bond's median. The formation energy is from the elements' crystals and molecules, whose runs had their own cutoff and k-meshes, with no correction. The electrons' responses are plain r²SCAN's. ε∞ and the Born charges are from our DFT code, by perturbation theory on a 3×3×3 mesh, and the ions' part of κ from its r²SCAN+rVV10 forces at one k-point. For the charges and the ions' part, our DFT code first relaxed each cell's atoms and volume again, in r²SCAN+rVV10. ε∞, the other values and any relaxed structure shown are of the cells as VASP had relaxed them. The spectrum is VASP's, of independent electrons on a 2×2×2 mesh, with the empty bands raised by HSE06's shift. Tauc's line is fitted where α is 30,000 to 200,000 per cm, and no gap is given where it ends well below the cells' lowest transitions. The index is at 633 nm, from our DFT code's ε∞, with that spectrum's dispersion.", "check_against_measurements": {"summary": "Against measurements on dense films and bulk glasses of oxides and oxynitrides, this method's mean error, and its root-mean-square error in a change, were: density 1% low and 5% (45 cases); Young's modulus 18% low and 21% (29 cases); index 1% high and 3% (34 cases); dielectric constant κ 3% low and 37% (76 cases); Tauc gap 13% low and 23% (31 cases, and 1 with no value). Over amorphous materials of all sorts, they were 1% high and 2% for 50 bond lengths, and 1% high and 13% for 53 coordination numbers. No formation energy or thermal conductivity was compared. Those cases had ε∞, the Born charges and the forces from VASP, so the index and κ with our DFT code's haven't been compared with measurements.", "properties": {"density": {"bar": "met", "least_change_taken_as_resolved": "12%"}, "Young's modulus": {"bar": "missed, with an error in a change of 21% (23% among films), against a bar of 11% and 64% for predicting no change", "least_change_taken_as_resolved": "26%"}, "refractive index": {"bar": "missed, with an error in a change of 4.1% among films, against a bar of 3.5% and 19% for predicting no change", "least_change_taken_as_resolved": "7%"}, "dielectric constant κ": {"bar": "missed, with an error in a change of 37% (45% among films), against a bar of 15% and 90% for predicting no change", "least_change_taken_as_resolved": "57%"}, "Tauc gap": {"bar": "missed, with an error in a change of 23%, against a bar of 9% and 39% for predicting no change", "least_change_taken_as_resolved": "26%"}, "mean bond length": {"bar": "missed, with an error in a change of 2.7% among films, against a bar of 2% and 22% for predicting no change", "least_change_taken_as_resolved": "4%"}, "mean coordination number": {"bar": "missed, with an error in a change of 13% (15% among films), against a bar of 10% and 69% for predicting no change", "least_change_taken_as_resolved": "17%"}}}, "atoms_in_the_cell": {"Al": 13, "Bi": 19, "O": 60, "Zr": 6}, "density_g_per_cm3": 6.414, "youngs_modulus_gpa": 60.612, "mean_coordination": 4.868, "mean_bond_length_angstrom": 2.109, "formation_energy_ev_per_atom": -2.344, "static_dielectric_constant": 17.626, "refractive_index": 2.114, "tauc_gap_ev": 3.847, "bulk_modulus_gpa": 32.113, "shear_modulus_gpa": 25.565, "electronic_dielectric_constant": 4.242, "hse06_gap_between_levels_at_gamma_ev": 3.814, "failures": [], "structure_from_the_learned_potential": {"cubic_cell_side_angstrom": 11.573, "positions_angstrom": {"Al": [[6.981, 3.256, 8.831], [5.331, 1.174, 10.499], [1.974, 4.88, 8.869], [7.995, 6.335, 4.519], [9.45, 7.582, 9.77], [0.726, 2.939, 6.436], [6.998, 3.51, 5.458], [10.749, 7.115, 3.572], [0.772, 8.021, 8.723], [10.925, 10.206, 10.402], [4.701, 0.969, 4.461], [3.252, 0.741, 1.526], [5.879, 11.129, 7.768]], "Bi": [[5.673, 10.514, 1.252], [9.78, 0.638, 1.55], [4.043, 7.348, 1.683], [9.727, 3.665, 11.344], [8.842, 8.522, 1.27], [10.264, 3.563, 4.177], [1.868, 3.73, 0.746], [3.946, 7.542, 7.91], [0.975, 0.877, 3.873], [4.117, 5.439, 5.234], [8.443, 0.355, 9.257], [0.725, 1.212, 9.487], [5.45, 8.793, 4.723], [7.465, 6.127, 7.802], [5.076, 5.188, 10.498], [10.989, 5.727, 6.908], [6.648, 2.43, 1.928], [0.473, 6.688, 0.162], [9.264, 9.055, 5.916]], "O": [[0.792, 11.014, 10.992], [4.501, 6.809, 3.738], [5.836, 11.134, 4.758], [1.726, 3.754, 10.208], [5.332, 6.6, 6.465], [0.968, 6.324, 9.121], [2.264, 9.776, 6.243], [9.179, 6.45, 3.255], [7.533, 0.776, 2.864], [5.877, 2.218, 4.961], [6.853, 5.009, 4.573], [4.546, 0.373, 7.134], [2.831, 10.595, 1.423], [8.12, 8.568, 9.237], [5.469, 6.155, 0.822], [5.509, 7.163, 9.598], [4.572, 9.449, 11.15], [8.977, 10.812, 4.89], [10.597, 11.367, 9.067], [1.847, 1.617, 2.091], [5.959, 11.301, 9.582], [10.971, 8.565, 9.716], [10.621, 3.564, 6.362], [7.148, 9.363, 0.173], [2.68, 6.838, 6.031], [5.54, 2.538, 9.464], [3.829, 0.83, 11.404], [10.575, 1.689, 3.254], [3.066, 0.928, 5.048], [2.323, 5.846, 0.977], [9.323, 7.091, 11.445], [7.039, 4.841, 9.663], [8.477, 2.414, 9.245], [10.759, 8.643, 4.531], [1.502, 4.175, 7.357], [8.425, 2.549, 5.004], [8.701, 2.985, 1.457], [5.654, 8.881, 2.618], [9.814, 10.047, 0.137], [1.034, 1.349, 7.127], [8.952, 6.176, 6.029], [0.135, 8.111, 7.095], [6.579, 1.244, 0.203], [7.47, 0.205, 7.246], [2.46, 11.556, 9.032], [2.207, 8.884, 9.205], [0.231, 6.291, 4.711], [11.429, 10.962, 2.309], [1.951, 8.768, 3.559], [4.57, 1.066, 2.663], [1.658, 8.584, 0.217], [11.457, 4.429, 0.946], [0.854, 2.902, 4.664], [9.503, 6.199, 8.698], [11.352, 7.737, 2.002], [7.487, 8.072, 4.822], [5.741, 9.371, 7.868], [10.659, 1.782, 11.399], [3.614, 5.534, 8.741], [7.012, 3.936, 7.183]], "Zr": [[2.678, 10.188, 10.676], [2.661, 0.023, 6.9], [1.117, 9.515, 1.954], [7.617, 0.625, 4.924], [1.316, 8.181, 5.379], [6.268, 9.018, 9.857]]}}, "structure_relaxed_by_dft": {"cubic_cell_side_angstrom": 11.47, "positions_angstrom": {"Al": [[6.926, 3.236, 8.769], [5.237, 1.193, 10.402], [1.975, 4.794, 8.811], [7.882, 6.33, 4.494], [9.372, 7.464, 9.686], [0.661, 2.853, 6.349], [6.923, 3.487, 5.418], [10.641, 7.005, 3.505], [0.775, 8.009, 8.585], [10.878, 10.09, 10.315], [4.664, 0.915, 4.5], [3.201, 0.714, 1.57], [5.8, 11.061, 7.664]], "Bi": [[5.704, 10.505, 1.29], [9.676, 0.651, 1.473], [4.047, 7.367, 1.652], [9.629, 3.733, 11.253], [8.744, 8.392, 1.293], [10.187, 3.594, 4.052], [1.822, 3.695, 0.844], [3.851, 7.414, 7.863], [0.887, 0.818, 3.892], [4.171, 5.333, 5.177], [8.348, 0.328, 9.22], [0.667, 1.279, 9.392], [5.367, 8.728, 4.737], [7.384, 6.109, 7.779], [5.047, 5.108, 10.478], [10.899, 5.63, 6.854], [6.568, 2.421, 1.98], [0.483, 6.607, 0.095], [9.262, 8.958, 5.922]], "O": [[0.792, 11.023, 10.878], [4.438, 6.757, 3.702], [5.85, 11.013, 4.747], [1.607, 3.748, 10.191], [5.312, 6.609, 6.409], [1.092, 6.328, 8.962], [2.356, 9.577, 6.185], [9.044, 6.388, 3.197], [7.473, 0.68, 2.795], [5.8, 2.214, 4.916], [6.721, 5.005, 4.562], [4.513, 0.439, 6.965], [2.781, 10.48, 1.427], [8.023, 8.389, 9.086], [5.522, 6.16, 0.851], [5.447, 7.082, 9.531], [4.534, 9.363, 11.063], [9.058, 10.779, 4.91], [10.478, 11.232, 8.985], [1.801, 1.589, 2.119], [5.864, 11.236, 9.474], [10.87, 8.458, 9.61], [10.466, 3.514, 6.269], [7.161, 9.386, 0.104], [2.634, 6.664, 6.0], [5.452, 2.559, 9.376], [3.768, 0.828, 11.341], [10.426, 1.67, 3.208], [2.99, 0.801, 4.954], [2.337, 5.824, 0.945], [9.215, 6.947, 11.349], [7.011, 4.795, 9.643], [8.425, 2.401, 9.189], [10.693, 8.54, 4.436], [1.406, 4.011, 7.381], [8.329, 2.564, 4.872], [8.614, 2.992, 1.466], [5.663, 8.81, 2.603], [9.847, 9.877, 0.204], [0.95, 1.225, 6.95], [8.879, 6.186, 5.977], [0.088, 8.088, 6.974], [6.496, 1.276, 0.2], [7.419, 0.206, 7.189], [2.506, 0.111, 8.959], [2.159, 8.951, 9.049], [0.227, 6.156, 4.616], [11.294, 10.87, 2.295], [1.954, 8.656, 3.484], [4.553, 1.022, 2.674], [1.579, 8.555, 0.128], [11.318, 4.45, 1.083], [0.846, 2.902, 4.584], [9.472, 6.049, 8.657], [11.221, 7.635, 1.935], [7.42, 8.061, 4.811], [5.626, 9.303, 7.778], [10.639, 1.866, 11.282], [3.644, 5.348, 8.658], [6.95, 3.908, 7.132]], "Zr": [[2.68, 10.18, 10.577], [2.621, 11.433, 6.847], [1.054, 9.409, 1.908], [7.63, 0.607, 4.893], [1.337, 8.044, 5.283], [6.183, 8.945, 9.767]]}}, "run_times": ["r²SCAN response to a field in our DFT code, 8 runs (98 atoms): 28 to 33 s each on one H100.", "r²SCAN+rVV10 relaxation in our DFT code, 4 runs (98 atoms): 52 to 171 s each on 8 vCPUs (AMD EPYC, Intel Xeon).", "r²SCAN+rVV10 force constants in our DFT code, along moves proposed by the learned potential PET-MAD-S 1.6, 4 runs (98 atoms): 151 to 380 s each on 8 vCPUs (AMD EPYC, Intel Xeon)."]}